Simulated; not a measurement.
{"formula": "Ir2NiGa", "space_group": "Fm-3m", "property": "optical response and colour of a metal", "method": {"name": "r²SCAN", "program": "dft", "known_error": "In our tests on 21 metals, its reflectance near 633 nm missed the measured one by 4 percentage points in the median, but by 19 to 28 in copper, TiN and AuAl₂, and in an earlier test by 38 in VN."}, "notes": ["The spectrum is that of independent particles, without local fields or spin–orbit coupling. The free electrons' damping isn't calculated, but taken as 0.1 eV. The transitions between bands are smeared by 0.1 eV, and their lifetimes, which would smooth peaks and dips, are left out.", "A reflectance is a flat surface's at normal incidence, and the colour is that of its mirror reflection in daylight. They and ε are means over polarisations. The film is free-standing and has that mean ε, and the sunlight is AM1.5G. The sphere is far smaller than the wavelength, and a value for a range is a mean over photon energy.", "These are the figures of the magnetic order that is given, and can change much with that order. The plasma energy and colour can be far off if the moments are false.", "The lowest plasmon is taken as the first energy at which ε₁ rises through zero with an ε₂ under 2, or under 5 if that zero is sharp. The strongest peak of energy loss can lie far higher. Over 8 eV ε₁ often grazes zero, so the plasmon can be many eV wide, and another zero could have counted. Its energy hasn't been tested against measurement.", "The remaining notes are on the crystal's structure and ground state.", "r²SCAN can give a metal moments that are too large, or that the real one lacks, and can choose the wrong order."], "structure": {"cell": {"a": 5.958}, "sites": [["Ir", "8c", 0.25, 0.25, 0.25], ["Ni", "4a", 0, 0, 0], ["Ga", "4b", 0.5, 0.5, 0.5]], "relaxed_in": "r²SCAN", "starting_structure": "a calculated one from the Alexandria database"}, "values": {"unscreened_plasma_energy_of_free_electrons_eV": 5.21, "lowest_plasmon_eV": 20.62, "interband_onset_eV": null, "reflectance_percent": {"450 nm": 57, "550 nm": 57, "633 nm": 59, "650 nm": 58}, "permittivity_at_633_nm": {"ε1": 3.6, "ε2": 31}, "interband_ε2": {"0.5 eV": 11, "0.75 eV": 9.0, "1 eV": 13, "1.25 eV": 26, "1.5 eV": 33, "2 eV": 30, "3 eV": 17, "5 eV": 7.4}, "colour_CIELAB": {"L*": 81, "a*": -1, "b*": 1, "C*": 1}, "sunlight_absorbed_by_an_opaque_piece_percent": 42, "daylight_through_a_10_nm_film_percent": 16, "absorption_of_a_small_sphere_in_water_um2_per_um3": {"400 to 700 nm": 12, "700 to 1350 nm": 3.8}, "mean_interband_ε2_from_800_to_2500_nm": 18}, "ground_state": {"method": "r²SCAN", "program": "dft", "energy_above_hull_meV_per_atom": 31, "magnetic_order": "ferromagnetic"}, "notes_on_the_results": {"notes": ["The mean ε₁ first rises through zero at 0.89 eV, but with an ε₂ of 14 that is too damped to count as a plasmon. The lowest zero that is sharp, or has little loss, is the plasmon at 20.62 eV.", "Up to 8 eV, the mean ε₂ of the transitions between bands has local peaks of 33 at 1.5 eV and 7.7 at 6.9 eV. It is already over 1 at 0.3 eV, the lowest energy that is looked at, so no onset is given. A clear window, in which it stays under 1 just above the plasmon, is looked for only where the plasmon lies under 5 eV.", "Between 0.5 and 5 eV, a small sphere of it in water absorbs with its most prominent peak at 0.87 eV, where its cross-section for each volume is 6.8 μm² per μm³ and ε is −2.2 + 14i. By 5 eV that cross-section has risen further, to 69. The sphere's plasmon needs ε₁ near −3.5 and a small ε₂."]}, "run_times": {"this_property": ["r²SCAN single point with independent-particle optics (4 atoms, 16×16×16 k-mesh, 67 bands, k·p interpolation between the k-points, spin-polarised): 90 s on 4 vCPUs (Intel Xeon)."]}}